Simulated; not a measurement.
{"series": "A free film of HfO2 with faces that come from the fluorite cube's {110}, 8 layers of cations thick, at its crystal's own lattice, with 1 × (O replaced by 2 Cl) on each face of the cell", "what_changes": "the phase and its face", "about": "These values are gathered from the members' own records, and the series may have further members that aren't given here. A pair of members is compared in the methods that have both. The methods disagree on it if two put it in opposite orders, each by more than any stated margin, and it's otherwise too close to tell if one is within that margin. Signs are counted likewise. A percentage is null where the mean size is within the margin. Agreement between methods doesn't show that they're right.", "quantities": [{"quantity": "the mean surface energy of its two faces, against free HCl and H2O at 0 K, in J/m²", "methods_and_checks": ["Single points, in VASP unless another code is named, on r²SCAN+rVV10 structures that the learned potential PET-MAD searched, at 0 K with static nuclei. One-shot HSE06 is HSE06's energy and levels on r²SCAN+rVV10's orbitals, without self-consistency. It hasn't been checked against measurements. A search with twice the effort, from another seed, found a lower form, by over 0.02 J/m², in 3 of 34 films with an ending or moved ions that keep their phase. The largest gain was 0.09 J/m², or 8% of their mean surface energy. The records give the forms so found, but a film with no such start may have missed as much."], "members": [{"member": "monoclinic (P2₁/c), (-101)", "r²SCAN+rVV10": 0.753, "r²SCAN": 0.586, "PBEsol": 0.534, "LDA": 0.669, "one-shot HSE06": 0.453}, {"member": "monoclinic (P2₁/c), (011)", "r²SCAN+rVV10": 0.711, "r²SCAN": 0.563, "PBEsol": 0.522, "LDA": 0.63, "one-shot HSE06": 0.454}, {"member": "monoclinic (P2₁/c), (110)", "r²SCAN+rVV10": 0.877, "r²SCAN": 0.729, "PBEsol": 0.657, "LDA": 0.758, "one-shot HSE06": 0.616}, {"member": "polar orthorhombic (Pca2₁), (011)", "note": "A film that we count as having left this phase is 0.04 J/m² lower in r²SCAN+rVV10. Its faces have over 11 μC/cm² of uncancelled charge. The bare film that its change counts from is only metastable, 0.36 J/m² over one that has left the phase, in r²SCAN+rVV10."}, {"member": "polar orthorhombic (Pca2₁), (101)", "note": "A film that we count as having left this phase is 0.25 J/m² lower in r²SCAN+rVV10. Its faces have over 11 μC/cm² of uncancelled charge. Any faces with which it leaves its phase are passed over, so its faces needn't be those that it has at other thicknesses. The bare film that its change counts from is only metastable, 0.27 J/m² over one that has left the phase, in r²SCAN+rVV10."}, {"member": "polar orthorhombic (Pca2₁), (110)", "r²SCAN+rVV10": 0.823, "r²SCAN": 0.663, "PBEsol": 0.601, "LDA": 0.704, "one-shot HSE06": 0.542}, {"member": "tetragonal (P4₂/nmc), (100)", "note": "A film that we count as having left this phase is 0.09 J/m² lower in r²SCAN+rVV10.", "r²SCAN+rVV10": 0.734, "r²SCAN": 0.565, "PBEsol": 0.513, "LDA": 0.651, "one-shot HSE06": 0.455}, {"member": "tetragonal (P4₂/nmc), (112)", "note": "A film that we count as having left this phase is 0.23 J/m² lower in r²SCAN+rVV10. Any faces with which it leaves its phase are passed over, so its faces needn't be those that it has at other thicknesses. The bare film that its change counts from is only metastable, 0.30 J/m² over one that has left the phase, in r²SCAN+rVV10.", "r²SCAN+rVV10": 0.764, "r²SCAN": 0.576, "PBEsol": 0.542, "LDA": 0.701, "one-shot HSE06": 0.446}], "agreement": {"margin": 0.02, "all methods": {"on_each_member's_sign": {"agree": 6, "disagree": 0}, "on_each_pair's_order": {"agree": 8, "disagree": 0, "too_close_to_tell": 7}}, "r²SCAN against r²SCAN+rVV10": {"on_each_member's_sign": {"agree": 6, "disagree": 0}, "on_each_pair's_order": {"agree": 10, "disagree": 0, "too_close_to_tell": 5}, "mean_difference": -0.163, "mean_absolute_difference_as_percent_of_the_mean_size": 21.0, "mean_absolute_difference_in_changes_between_members_as_percent_of_their_mean_size": 24.4}, "PBEsol against r²SCAN+rVV10": {"on_each_member's_sign": {"agree": 6, "disagree": 0}, "on_each_pair's_order": {"agree": 10, "disagree": 0, "too_close_to_tell": 5}, "mean_difference": -0.215, "mean_absolute_difference_as_percent_of_the_mean_size": 27.7, "mean_absolute_difference_in_changes_between_members_as_percent_of_their_mean_size": 15.8}, "LDA against r²SCAN+rVV10": {"on_each_member's_sign": {"agree": 6, "disagree": 0}, "on_each_pair's_order": {"agree": 12, "disagree": 0, "too_close_to_tell": 3}, "mean_difference": -0.0915, "mean_absolute_difference_as_percent_of_the_mean_size": 11.8, "mean_absolute_difference_in_changes_between_members_as_percent_of_their_mean_size": 35.6}, "one-shot HSE06 against r²SCAN+rVV10": {"on_each_member's_sign": {"agree": 6, "disagree": 0}, "on_each_pair's_order": {"agree": 9, "disagree": 0, "too_close_to_tell": 6}, "mean_difference": -0.283, "mean_absolute_difference_as_percent_of_the_mean_size": 36.4, "mean_absolute_difference_in_changes_between_members_as_percent_of_their_mean_size": 38.3}}}, {"quantity": "the film's energy over the compound's usual crystal, against free HCl and H2O at 0 K, in meV per cation", "methods_and_checks": ["Single points, in VASP unless another code is named, on r²SCAN+rVV10 structures that the learned potential PET-MAD searched, at 0 K with static nuclei. One-shot HSE06 is HSE06's energy and levels on r²SCAN+rVV10's orbitals, without self-consistency. It hasn't been checked against measurements. A search with twice the effort, from another seed, found a lower form, by over 0.02 J/m², in 3 of 34 films with an ending or moved ions that keep their phase. The largest gain was 0.09 J/m², or 8% of their mean surface energy. The records give the forms so found, but a film with no such start may have missed as much."], "members": [{"member": "monoclinic (P2₁/c), (-101)", "r²SCAN+rVV10": 203.8, "r²SCAN": 158.6, "PBEsol": 144.6, "LDA": 180.9, "one-shot HSE06": 122.6}, {"member": "monoclinic (P2₁/c), (011)", "r²SCAN+rVV10": 206.6, "r²SCAN": 163.7, "PBEsol": 151.9, "LDA": 183.1, "one-shot HSE06": 132.0}, {"member": "monoclinic (P2₁/c), (110)", "r²SCAN+rVV10": 259.2, "r²SCAN": 215.5, "PBEsol": 194.0, "LDA": 223.9, "one-shot HSE06": 181.9}, {"member": "polar orthorhombic (Pca2₁), (011)", "note": "A film that we count as having left this phase is 0.04 J/m² lower in r²SCAN+rVV10. Its faces have over 11 μC/cm² of uncancelled charge. The bare film that its change counts from is only metastable, 0.36 J/m² over one that has left the phase, in r²SCAN+rVV10.", "r²SCAN+rVV10": 350.8, "r²SCAN": 316.7, "PBEsol": 291.9, "LDA": 314.8, "one-shot HSE06": 287.7}, {"member": "polar orthorhombic (Pca2₁), (101)", "note": "A film that we count as having left this phase is 0.25 J/m² lower in r²SCAN+rVV10. Its faces have over 11 μC/cm² of uncancelled charge. Any faces with which it leaves its phase are passed over, so its faces needn't be those that it has at other thicknesses. The bare film that its change counts from is only metastable, 0.27 J/m² over one that has left the phase, in r²SCAN+rVV10.", "r²SCAN+rVV10": 354.0, "r²SCAN": 318.9, "PBEsol": 305.8, "LDA": 335.4, "one-shot HSE06": 289.5}, {"member": "polar orthorhombic (Pca2₁), (110)", "r²SCAN+rVV10": 279.2, "r²SCAN": 250.5, "PBEsol": 231.1, "LDA": 248.8, "one-shot HSE06": 226.1}, {"member": "tetragonal (P4₂/nmc), (100)", "note": "A film that we count as having left this phase is 0.09 J/m² lower in r²SCAN+rVV10.", "r²SCAN+rVV10": 338.4, "r²SCAN": 309.5, "PBEsol": 282.0, "LDA": 301.4, "one-shot HSE06": 285.9}, {"member": "tetragonal (P4₂/nmc), (112)", "note": "A film that we count as having left this phase is 0.23 J/m² lower in r²SCAN+rVV10. Any faces with which it leaves its phase are passed over, so its faces needn't be those that it has at other thicknesses. The bare film that its change counts from is only metastable, 0.30 J/m² over one that has left the phase, in r²SCAN+rVV10.", "r²SCAN+rVV10": 344.5, "r²SCAN": 311.0, "PBEsol": 288.7, "LDA": 313.4, "one-shot HSE06": 282.0}], "agreement": {"margin": 3.0, "all methods": {"on_each_member's_sign": {"agree": 8, "disagree": 0}, "on_each_pair's_order": {"agree": 23, "disagree": 1, "too_close_to_tell": 4}}, "r²SCAN against r²SCAN+rVV10": {"on_each_member's_sign": {"agree": 8, "disagree": 0}, "on_each_pair's_order": {"agree": 25, "disagree": 0, "too_close_to_tell": 3}, "mean_difference": -36.5, "mean_absolute_difference_as_percent_of_the_mean_size": 12.5, "mean_absolute_difference_in_changes_between_members_as_percent_of_their_mean_size": 10.5}, "PBEsol against r²SCAN+rVV10": {"on_each_member's_sign": {"agree": 8, "disagree": 0}, "on_each_pair's_order": {"agree": 27, "disagree": 0, "too_close_to_tell": 1}, "mean_difference": -55.8, "mean_absolute_difference_as_percent_of_the_mean_size": 19.1, "mean_absolute_difference_in_changes_between_members_as_percent_of_their_mean_size": 9.0}, "LDA against r²SCAN+rVV10": {"on_each_member's_sign": {"agree": 8, "disagree": 0}, "on_each_pair's_order": {"agree": 26, "disagree": 0, "too_close_to_tell": 2}, "mean_difference": -29.4, "mean_absolute_difference_as_percent_of_the_mean_size": 10.0, "mean_absolute_difference_in_changes_between_members_as_percent_of_their_mean_size": 11.0}, "one-shot HSE06 against r²SCAN+rVV10": {"on_each_member's_sign": {"agree": 8, "disagree": 0}, "on_each_pair's_order": {"agree": 24, "disagree": 1, "too_close_to_tell": 3}, "mean_difference": -66.1, "mean_absolute_difference_as_percent_of_the_mean_size": 22.6, "mean_absolute_difference_in_changes_between_members_as_percent_of_their_mean_size": 17.2}}}, {"quantity": "the film's gap, in eV", "methods_and_checks": ["Single points, in VASP unless another code is named, on r²SCAN+rVV10 structures that the learned potential PET-MAD searched, at 0 K with static nuclei. One-shot HSE06 is HSE06's energy and levels on r²SCAN+rVV10's orbitals, without self-consistency. The crystals' ionisation energies in HSE06, one-shot or self-consistent, against 9 from photoemission on oxides and GaN: 7% off on average (our mark is 10%), and 3 are too large in size; the changes between them are 71% off (mark 50%), and 24 of 27 go the right way. This missed our marks. A search with twice the effort, from another seed, found a lower form, by over 0.02 J/m², in 3 of 34 films with an ending or moved ions that keep their phase. The largest gain was 0.09 J/m², or 8% of their mean surface energy. The records give the forms so found, but a film with no such start may have missed as much. One-shot gaps are wider than self-consistent ones by 10% in TiO2, 32% in CeO2, and within 5% of them in our other compounds that had both."], "members": [{"member": "monoclinic (P2₁/c), (-101)", "r²SCAN+rVV10": 4.12, "one-shot HSE06": 5.25}, {"member": "monoclinic (P2₁/c), (011)", "r²SCAN+rVV10": 4.51, "one-shot HSE06": 5.64}, {"member": "monoclinic (P2₁/c), (110)", "r²SCAN+rVV10": 4.2, "one-shot HSE06": 5.35}, {"member": "polar orthorhombic (Pca2₁), (011)", "note": "A film that we count as having left this phase is 0.04 J/m² lower in r²SCAN+rVV10. Its faces have over 11 μC/cm² of uncancelled charge. The bare film that its change counts from is only metastable, 0.36 J/m² over one that has left the phase, in r²SCAN+rVV10.", "r²SCAN+rVV10": 3.18, "one-shot HSE06": 4.34}, {"member": "polar orthorhombic (Pca2₁), (101)", "note": "A film that we count as having left this phase is 0.25 J/m² lower in r²SCAN+rVV10. Its faces have over 11 μC/cm² of uncancelled charge. Any faces with which it leaves its phase are passed over, so its faces needn't be those that it has at other thicknesses. The bare film that its change counts from is only metastable, 0.27 J/m² over one that has left the phase, in r²SCAN+rVV10.", "r²SCAN+rVV10": 2.82, "one-shot HSE06": 3.97}, {"member": "polar orthorhombic (Pca2₁), (110)", "r²SCAN+rVV10": 4.37, "one-shot HSE06": 5.53}, {"member": "tetragonal (P4₂/nmc), (100)", "note": "A film that we count as having left this phase is 0.09 J/m² lower in r²SCAN+rVV10.", "r²SCAN+rVV10": 4.09, "one-shot HSE06": 5.22}, {"member": "tetragonal (P4₂/nmc), (112)", "note": "A film that we count as having left this phase is 0.23 J/m² lower in r²SCAN+rVV10. Any faces with which it leaves its phase are passed over, so its faces needn't be those that it has at other thicknesses. The bare film that its change counts from is only metastable, 0.30 J/m² over one that has left the phase, in r²SCAN+rVV10.", "r²SCAN+rVV10": 4.1, "one-shot HSE06": 5.24}], "agreement": {"margin": 0.05, "one-shot HSE06 against r²SCAN+rVV10": {"on_each_member's_sign": {"agree": 8, "disagree": 0}, "on_each_pair's_order": {"agree": 25, "disagree": 0, "too_close_to_tell": 3}, "mean_difference": 1.14, "mean_absolute_difference_as_percent_of_the_mean_size": 29.1, "mean_absolute_difference_in_changes_between_members_as_percent_of_their_mean_size": 2.4}}}, {"quantity": "the crystal's ionisation energy through the film's faces, as their mean, in eV", "methods_and_checks": ["Single points, in VASP unless another code is named, on r²SCAN+rVV10 structures that the learned potential PET-MAD searched, at 0 K with static nuclei. One-shot HSE06 is HSE06's energy and levels on r²SCAN+rVV10's orbitals, without self-consistency. The crystals' ionisation energies in HSE06, one-shot or self-consistent, against 9 from photoemission on oxides and GaN: 7% off on average (our mark is 10%), and 3 are too large in size; the changes between them are 71% off (mark 50%), and 24 of 27 go the right way. This missed our marks. A search with twice the effort, from another seed, found a lower form, by over 0.02 J/m², in 3 of 34 films with an ending or moved ions that keep their phase. The largest gain was 0.09 J/m², or 8% of their mean surface energy. The records give the forms so found, but a film with no such start may have missed as much. One-shot gaps are wider than self-consistent ones by 10% in TiO2, 32% in CeO2, and within 5% of them in our other compounds that had both."], "members": [{"member": "monoclinic (P2₁/c), (-101)", "r²SCAN+rVV10": 8.98, "one-shot HSE06": 9.72}, {"member": "monoclinic (P2₁/c), (011)", "r²SCAN+rVV10": 8.77, "one-shot HSE06": 9.51}, {"member": "monoclinic (P2₁/c), (110)", "r²SCAN+rVV10": 8.86, "one-shot HSE06": 9.59}, {"member": "polar orthorhombic (Pca2₁), (011)", "note": "A film that we count as having left this phase is 0.04 J/m² lower in r²SCAN+rVV10. Its faces have over 11 μC/cm² of uncancelled charge. The bare film that its change counts from is only metastable, 0.36 J/m² over one that has left the phase, in r²SCAN+rVV10."}, {"member": "polar orthorhombic (Pca2₁), (101)", "note": "A film that we count as having left this phase is 0.25 J/m² lower in r²SCAN+rVV10. Its faces have over 11 μC/cm² of uncancelled charge. Any faces with which it leaves its phase are passed over, so its faces needn't be those that it has at other thicknesses. The bare film that its change counts from is only metastable, 0.27 J/m² over one that has left the phase, in r²SCAN+rVV10."}, {"member": "polar orthorhombic (Pca2₁), (110)", "r²SCAN+rVV10": 8.89, "one-shot HSE06": 9.64}, {"member": "tetragonal (P4₂/nmc), (100)", "note": "A film that we count as having left this phase is 0.09 J/m² lower in r²SCAN+rVV10.", "r²SCAN+rVV10": 9.17, "one-shot HSE06": 9.88}, {"member": "tetragonal (P4₂/nmc), (112)", "note": "A film that we count as having left this phase is 0.23 J/m² lower in r²SCAN+rVV10. Any faces with which it leaves its phase are passed over, so its faces needn't be those that it has at other thicknesses. The bare film that its change counts from is only metastable, 0.30 J/m² over one that has left the phase, in r²SCAN+rVV10.", "r²SCAN+rVV10": 9.55, "one-shot HSE06": 10.27}], "agreement": {"margin": 0.05, "one-shot HSE06 against r²SCAN+rVV10": {"on_each_member's_sign": {"agree": 6, "disagree": 0}, "on_each_pair's_order": {"agree": 14, "disagree": 0, "too_close_to_tell": 1}, "mean_difference": 0.732, "mean_absolute_difference_as_percent_of_the_mean_size": 8.1, "mean_absolute_difference_in_changes_between_members_as_percent_of_their_mean_size": 5.5}}}, {"quantity": "the energy of the change from the bare film, against free HCl and H2O at 0 K, in eV for each (O replaced by 2 Cl)", "methods_and_checks": ["Single points, in VASP unless another code is named, on r²SCAN+rVV10 structures that the learned potential PET-MAD searched, at 0 K with static nuclei. One-shot HSE06 is HSE06's energy and levels on r²SCAN+rVV10's orbitals, without self-consistency. It hasn't been checked against measurements. A search with twice the effort, from another seed, found a lower form, by over 0.02 J/m², in 3 of 34 films with an ending or moved ions that keep their phase. The largest gain was 0.09 J/m², or 8% of their mean surface energy. The records give the forms so found, but a film with no such start may have missed as much."], "members": [{"member": "monoclinic (P2₁/c), (-101)", "r²SCAN+rVV10": -2.375, "r²SCAN": -2.229, "PBEsol": -2.081, "LDA": -2.262, "one-shot HSE06": -2.207}, {"member": "monoclinic (P2₁/c), (011)", "r²SCAN+rVV10": -2.962, "r²SCAN": -2.766, "PBEsol": -2.587, "LDA": -2.798, "one-shot HSE06": -2.7}, {"member": "monoclinic (P2₁/c), (110)", "r²SCAN+rVV10": -2.419, "r²SCAN": -2.207, "PBEsol": -2.064, "LDA": -2.272, "one-shot HSE06": -2.128}, {"member": "polar orthorhombic (Pca2₁), (011)", "note": "A film that we count as having left this phase is 0.04 J/m² lower in r²SCAN+rVV10. Its faces have over 11 μC/cm² of uncancelled charge. The bare film that its change counts from is only metastable, 0.36 J/m² over one that has left the phase, in r²SCAN+rVV10.", "r²SCAN+rVV10": -2.549, "r²SCAN": -2.336, "PBEsol": -2.209, "LDA": -2.459, "one-shot HSE06": -2.285}, {"member": "polar orthorhombic (Pca2₁), (101)", "note": "A film that we count as having left this phase is 0.25 J/m² lower in r²SCAN+rVV10. Its faces have over 11 μC/cm² of uncancelled charge. Any faces with which it leaves its phase are passed over, so its faces needn't be those that it has at other thicknesses. The bare film that its change counts from is only metastable, 0.27 J/m² over one that has left the phase, in r²SCAN+rVV10.", "r²SCAN+rVV10": -2.909, "r²SCAN": -2.709, "PBEsol": -2.508, "LDA": -2.717, "one-shot HSE06": -2.646}, {"member": "polar orthorhombic (Pca2₁), (110)", "r²SCAN+rVV10": -2.847, "r²SCAN": -2.64, "PBEsol": -2.462, "LDA": -2.663, "one-shot HSE06": -2.574}, {"member": "tetragonal (P4₂/nmc), (112)", "note": "A film that we count as having left this phase is 0.23 J/m² lower in r²SCAN+rVV10. Any faces with which it leaves its phase are passed over, so its faces needn't be those that it has at other thicknesses. The bare film that its change counts from is only metastable, 0.30 J/m² over one that has left the phase, in r²SCAN+rVV10.", "r²SCAN+rVV10": -3.004, "r²SCAN": -2.855, "PBEsol": -2.635, "LDA": -2.751, "one-shot HSE06": -2.83}], "agreement": {"margin": 0.03, "all methods": {"on_each_member's_sign": {"agree": 7, "disagree": 0}, "on_each_pair's_order": {"agree": 19, "disagree": 2}}, "r²SCAN against r²SCAN+rVV10": {"on_each_member's_sign": {"agree": 7, "disagree": 0}, "on_each_pair's_order": {"agree": 20, "disagree": 0, "too_close_to_tell": 1}, "mean_difference": 0.189, "mean_absolute_difference_as_percent_of_the_mean_size": 6.9, "mean_absolute_difference_in_changes_between_members_as_percent_of_their_mean_size": 10.1}, "PBEsol against r²SCAN+rVV10": {"on_each_member's_sign": {"agree": 7, "disagree": 0}, "on_each_pair's_order": {"agree": 20, "disagree": 0, "too_close_to_tell": 1}, "mean_difference": 0.36, "mean_absolute_difference_as_percent_of_the_mean_size": 13.2, "mean_absolute_difference_in_changes_between_members_as_percent_of_their_mean_size": 12.9}, "LDA against r²SCAN+rVV10": {"on_each_member's_sign": {"agree": 7, "disagree": 0}, "on_each_pair's_order": {"agree": 19, "disagree": 1, "too_close_to_tell": 1}, "mean_difference": 0.163, "mean_absolute_difference_as_percent_of_the_mean_size": 6.0, "mean_absolute_difference_in_changes_between_members_as_percent_of_their_mean_size": 20.5}, "one-shot HSE06 against r²SCAN+rVV10": {"on_each_member's_sign": {"agree": 7, "disagree": 0}, "on_each_pair's_order": {"agree": 20, "disagree": 1}, "mean_difference": 0.242, "mean_absolute_difference_as_percent_of_the_mean_size": 8.9, "mean_absolute_difference_in_changes_between_members_as_percent_of_their_mean_size": 17.1}}}, {"quantity": "the mean surface stress, in N/m", "methods_and_checks": ["Single points, in VASP unless another code is named, on r²SCAN+rVV10 structures that the learned potential PET-MAD searched, at 0 K with static nuclei. One-shot HSE06 is HSE06's energy and levels on r²SCAN+rVV10's orbitals, without self-consistency. It hasn't been checked against measurements. A search with twice the effort, from another seed, found a lower form, by over 0.02 J/m², in 3 of 34 films with an ending or moved ions that keep their phase. The largest gain was 0.09 J/m², or 8% of their mean surface energy. The records give the forms so found, but a film with no such start may have missed as much."], "members": [{"member": "monoclinic (P2₁/c), (-101)", "r²SCAN+rVV10": 0.91}, {"member": "monoclinic (P2₁/c), (011)", "r²SCAN+rVV10": -0.07}, {"member": "monoclinic (P2₁/c), (110)", "r²SCAN+rVV10": -0.43}, {"member": "polar orthorhombic (Pca2₁), (011)", "note": "A film that we count as having left this phase is 0.04 J/m² lower in r²SCAN+rVV10. Its faces have over 11 μC/cm² of uncancelled charge. The bare film that its change counts from is only metastable, 0.36 J/m² over one that has left the phase, in r²SCAN+rVV10."}, {"member": "polar orthorhombic (Pca2₁), (101)", "note": "A film that we count as having left this phase is 0.25 J/m² lower in r²SCAN+rVV10. Its faces have over 11 μC/cm² of uncancelled charge. Any faces with which it leaves its phase are passed over, so its faces needn't be those that it has at other thicknesses. The bare film that its change counts from is only metastable, 0.27 J/m² over one that has left the phase, in r²SCAN+rVV10."}, {"member": "polar orthorhombic (Pca2₁), (110)", "r²SCAN+rVV10": -0.86}, {"member": "tetragonal (P4₂/nmc), (100)", "note": "A film that we count as having left this phase is 0.09 J/m² lower in r²SCAN+rVV10.", "r²SCAN+rVV10": 1.39}, {"member": "tetragonal (P4₂/nmc), (112)", "note": "A film that we count as having left this phase is 0.23 J/m² lower in r²SCAN+rVV10. Any faces with which it leaves its phase are passed over, so its faces needn't be those that it has at other thicknesses. The bare film that its change counts from is only metastable, 0.30 J/m² over one that has left the phase, in r²SCAN+rVV10.", "r²SCAN+rVV10": 0.12}]}, {"quantity": "the vacuum's level beside the polarisation's negative face, over that beside its positive one, in eV", "methods_and_checks": ["Single points, in VASP unless another code is named, on r²SCAN+rVV10 structures that the learned potential PET-MAD searched, at 0 K with static nuclei. One-shot HSE06 is HSE06's energy and levels on r²SCAN+rVV10's orbitals, without self-consistency. It hasn't been checked against measurements. A search with twice the effort, from another seed, found a lower form, by over 0.02 J/m², in 3 of 34 films with an ending or moved ions that keep their phase. The largest gain was 0.09 J/m², or 8% of their mean surface energy. The records give the forms so found, but a film with no such start may have missed as much."], "members": [{"member": "polar orthorhombic (Pca2₁), (011)", "note": "A film that we count as having left this phase is 0.04 J/m² lower in r²SCAN+rVV10. Its faces have over 11 μC/cm² of uncancelled charge. The bare film that its change counts from is only metastable, 0.36 J/m² over one that has left the phase, in r²SCAN+rVV10.", "r²SCAN+rVV10": 1.38, "r²SCAN": 1.39, "PBEsol": 1.24, "LDA": 1.23}, {"member": "polar orthorhombic (Pca2₁), (101)", "note": "A film that we count as having left this phase is 0.25 J/m² lower in r²SCAN+rVV10. Its faces have over 11 μC/cm² of uncancelled charge. Any faces with which it leaves its phase are passed over, so its faces needn't be those that it has at other thicknesses. The bare film that its change counts from is only metastable, 0.27 J/m² over one that has left the phase, in r²SCAN+rVV10.", "r²SCAN+rVV10": 2.06, "r²SCAN": 2.07, "PBEsol": 1.86, "LDA": 1.85}], "agreement": {"margin": 0.05, "all methods": {"on_each_member's_sign": {"agree": 2, "disagree": 0}, "on_each_pair's_order": {"agree": 1, "disagree": 0}}, "r²SCAN against r²SCAN+rVV10": {"on_each_member's_sign": {"agree": 2, "disagree": 0}, "on_each_pair's_order": {"agree": 1, "disagree": 0}, "mean_difference": 0.01, "mean_absolute_difference_as_percent_of_the_mean_size": 0.6, "mean_absolute_difference_in_changes_between_members_as_percent_of_their_mean_size": 0.0}, "PBEsol against r²SCAN+rVV10": {"on_each_member's_sign": {"agree": 2, "disagree": 0}, "on_each_pair's_order": {"agree": 1, "disagree": 0}, "mean_difference": -0.17, "mean_absolute_difference_as_percent_of_the_mean_size": 9.9, "mean_absolute_difference_in_changes_between_members_as_percent_of_their_mean_size": 8.8}, "LDA against r²SCAN+rVV10": {"on_each_member's_sign": {"agree": 2, "disagree": 0}, "on_each_pair's_order": {"agree": 1, "disagree": 0}, "mean_difference": -0.18, "mean_absolute_difference_as_percent_of_the_mean_size": 10.5, "mean_absolute_difference_in_changes_between_members_as_percent_of_their_mean_size": 8.8}}}, {"quantity": "the polar shift in the film's middle, as a percentage of the crystal's", "methods_and_checks": ["Single points, in VASP unless another code is named, on r²SCAN+rVV10 structures that the learned potential PET-MAD searched, at 0 K with static nuclei. One-shot HSE06 is HSE06's energy and levels on r²SCAN+rVV10's orbitals, without self-consistency. It hasn't been checked against measurements. A search with twice the effort, from another seed, found a lower form, by over 0.02 J/m², in 3 of 34 films with an ending or moved ions that keep their phase. The largest gain was 0.09 J/m², or 8% of their mean surface energy. The records give the forms so found, but a film with no such start may have missed as much."], "members": [{"member": "polar orthorhombic (Pca2₁), (011)", "note": "A film that we count as having left this phase is 0.04 J/m² lower in r²SCAN+rVV10. Its faces have over 11 μC/cm² of uncancelled charge. The bare film that its change counts from is only metastable, 0.36 J/m² over one that has left the phase, in r²SCAN+rVV10.", "r²SCAN+rVV10": 57.0}, {"member": "polar orthorhombic (Pca2₁), (101)", "note": "A film that we count as having left this phase is 0.25 J/m² lower in r²SCAN+rVV10. Its faces have over 11 μC/cm² of uncancelled charge. Any faces with which it leaves its phase are passed over, so its faces needn't be those that it has at other thicknesses. The bare film that its change counts from is only metastable, 0.27 J/m² over one that has left the phase, in r²SCAN+rVV10.", "r²SCAN+rVV10": 51.0}, {"member": "polar orthorhombic (Pca2₁), (110)", "r²SCAN+rVV10": 93.0}]}]}